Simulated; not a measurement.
{"formula": "NiV2(PO4)3", "space_group": "P-1", "property": "refractive index and optical absorption", "method": {"name": "r²SCAN+U by independent particles, moved to HSE06's gap, without excitons, local fields, phonons or spin–orbit coupling", "program": "dft", "known_error": "We have no test on magnets, and in our tests on 54 other crystals with direct gaps over 1.2 eV, it missed the refractive index measured below the gap by 3% on average."}, "notes": ["HSE06 can hold up moments and open a false gap in a compound that is really a metal, as many with one d electron or a mixed valence are.", "The onsets share the error of HSE06's gap. In our tests on 44 magnetic insulators of 3d metals, HSE06 missed the measured gap, mostly an edge of absorption, by 0.7 eV on average, and was usually too wide.", "Coordinates of k are in the reciprocal axes of the conventional cell.", "The remaining notes are on the crystal's structure and ground state.", "The crystal's structure is within 0.1 Å of space group R-3c.", "In our tests on oxides, the gap in r²SCAN with a U missed measured ones by 0.5 eV on average, and was about as often too wide as too narrow.", "r²SCAN+U can choose the wrong magnetic order, or give one to a crystal that really has none.", "With a U, an order of the d orbitals can distort a crystal far more than it really does."], "caution": "Some of these results are doubtful; see the notes after them.", "structure": {"cell": {"a": 8.34, "b": 8.362, "c": 8.396, "alpha": 61.01, "beta": 61.29, "gamma": 61.26}, "sites": [["Ni", "1a", 0, 0, 0], ["Ni", "1h", 0.5, 0.5, 0.5], ["V", "2i", 0.1426, 0.1386, 0.14], ["V", "2i", 0.3566, 0.3573, 0.357], ["P", "2i", 0.044, 0.7493, 0.4569], ["P", "2i", 0.25, 0.543, 0.9564], ["P", "2i", 0.4563, 0.0433, 0.7485], ["O", "2i", 0.0073, 0.8122, 0.6139], ["O", "2i", 0.0542, 0.9083, 0.2579], ["O", "2i", 0.0914, 0.7414, 0.9465], ["O", "2i", 0.1162, 0.3228, 0.4987], ["O", "2i", 0.1858, 0.3851, 0.9916], ["O", "2i", 0.2445, 0.5873, 0.4364], ["O", "2i", 0.2583, 0.0523, 0.9054], ["O", "2i", 0.3219, 0.4961, 0.1165], ["O", "2i", 0.387, 0.9935, 0.1842], ["O", "2i", 0.4126, 0.5615, 0.7577], ["O", "2i", 0.4404, 0.2429, 0.5857], ["O", "2i", 0.4956, 0.1168, 0.3236]], "relaxed_in": "r²SCAN+U (U = 2.4 eV on Ni and 1 eV on V)", "starting_structure": "a calculated one from the Materials Project"}, "values": {"refractive_index_at_long_wavelengths": 2.06, "electronic_permittivity": 4.22, "refractive_index_at_589_nm": 1.36, "refractive_index_at_589_nm_by_polarisation": {"at 19° from c": 0.8, "nearly perpendicular to the bc plane": 1.48, "at 47° from b": 1.66}, "birefringence_at_long_wavelengths": 0.255, "birefringence_at_589_nm": 0.857, "abbe_number": null, "onset_of_direct_absorption_at_1_per_μm_eV": 1.41, "onset_above_band_gap_eV": 0.01, "onset_of_direct_absorption_at_10_per_μm_eV": 1.54, "direct_absorption_at_589_nm_per_μm": 3.0, "efficiency_of_an_ideal_solar_cell_0.5_μm_thick_by_direct_absorption_percent": 24.5}, "ground_state": {"method": "r²SCAN+U", "program": "dft", "energy_above_hull_meV_per_atom": 20, "magnetic_order": "ferrimagnetic"}, "notes_on_the_results": {"notes": ["Every transition is moved up by 1.19 eV, which makes the least direct gap 1.41 eV, as in HSE06. That is also its band gap, to within 0.02 eV.", "The transition across r²SCAN+U's least direct gap, at the zone-boundary point k = (0.5, 0, 0.5), is weak: its Kane energy 2|p|²/m is 0.03 eV, as a mean over polarisations. No transition at that point up to 3.0 eV higher has a mean Kane energy of 1 eV.", "The polarisations' onsets lie close together: their spread, from where one reaches 1 per μm to where all do, is 0.06 eV.", "Up to 8 eV, the mean ε₂, smoothed by 0.1 eV, has 6 peaks, of which the lowest in energy and the most prominent are 4.5 at 1.6 eV, 1.8 at 4.0 eV, 2.2 at 5.1 eV and 2.5 at 7.5 eV.", "Light of 589 nm lies above the direct gap, so the index there is the real part of a complex one, which we haven't tested and which can change fast with the wavelength. The mean index rises by 0.6715 from 656 to 486 nm, for an Abbe number of 0.5, which doesn't count, since the crystal absorbs at or near those wavelengths.", "Sunlight (AM1.5G) offers 33.0 mA/cm² above the band gap of 1.40 eV, of which a film 500 nm thick on a mirror, with no reflection at its front, absorbs 24.3. With only the radiative loss of a perfect absorber with that gap, a film's efficiency would be 24.5%. That is as uncertain as the absorption near the edge.", "The shift exceeds the gap that it corrects, so the strength of the absorption near the edge is uncertain. Where that absorption is strong, the index is uncertain too, even at long wavelengths. In a magnet one shift for all transitions is crude, and those within an ion's own shell, which colour many such crystals, are missing.", "The remaining notes are on the crystal's structure and ground state.", "The crystal's relaxation began in space group R-3c with 36 atoms in the primitive cell, and didn't keep that symmetry."]}, "run_times": {"this_property": ["HSE06 single point with band energies (36 atoms, 3×3×3 k-mesh, bands at 8 k-points, spin-polarised): 3.7 min on 32 vCPUs (Intel Xeon).", "r²SCAN+U single point with independent-particle optics (36 atoms, 6×6×6 k-mesh, 261 bands, k·p interpolation between the k-points, spin-polarised): 5.5 min on 16 vCPUs (AMD EPYC).", "r²SCAN+U single point with independent-particle optics (36 atoms, 6×6×6 k-mesh, 1 k-point for the optics, 71 empty bands, spin-polarised): 6.9 min on 16 vCPUs (AMD EPYC).", "Together these used 5.3 vCPU-hours."]}}